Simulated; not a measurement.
{"formula": "C12H12Br2CuN2O3", "space_group": "P-1", "property": "relaxed structure and formation energy", "method": {"name": "r²SCAN+rVV10", "program": "dft", "known_error": "On molecular and organic crystals with hydrogen in our tests, none with a Hubbard U, it put 14 formation energies 0.1 eV per atom below their measured enthalpies, and made volumes 5% too small, on average. Its competing phases and elements may have used any of our builds. Put on one zero, their energies agreed within 0.13 meV per atom in nine of ten, but about one magnetic run in fifty ended in another state."}, "notes": ["The hull is built from a list of measured and predicted phases of these elements, in the same method. Most of those were relaxed by a learned potential and then loosely by DFT, which in a few left the potential's cell as it was.", "In our tests the cohesive energies of 22 transition metals missed by 0.4 eV per atom on average, and a compound carries its elements' errors in proportion.", "The formation energy leaves out zero-point energy, which matters with so much hydrogen.", "The cohesive energy is relative to free atoms, and not to free molecules.", "An organic compound can lie far above the hull and still keep, since its bonds change only over high barriers.", "The groups are judged by their atoms' distances, and leave out bonds to metals.", "A label such as N1 counts that element's sites, in the structure's order.", "The formation energy is relative to N₂ molecules, H₂ molecules, fcc Cu, graphite, O₂ molecules and solid Br₂.", "Our list of phases has no other structure of this formula, so none was compared.", "r²SCAN binds monovalent Cu in oxides too weakly against divalent Cu and the metal, by about 0.1 eV for each Cu atom in our test against measurement. So it makes Cu₂O unstable against CuO and Cu, though the real one is stable.", "Without a U, the gap in r²SCAN+rVV10 of a compound with moments on an open d shell can be several times too narrow.", "r²SCAN+rVV10 can choose the wrong magnetic order, or give one to a crystal that really has none."], "values": {"formation_energy_eV_per_atom": -0.181, "energy_above_hull_meV_per_atom": 309, "cohesive_energy_eV_per_atom": 4.74, "band_gap_eV": 1.78, "gap_is_direct": false, "least_direct_gap_eV": 1.81, "density_g_per_cm3": 2.35, "volume_Å3_per_atom": 10.06, "magnetic_order": "antiferromagnetic", "kind_of_order_is_decided_in_this_method": true, "net_moment_μB_per_formula_unit": 0.0, "covalent_groups_of_non_metals_per_formula_unit": {"C6H5BrNO": 2, "H2O": 1}, "dimensions_of_bonding": 0, "is_polar": false, "nearest_neighbours_Å": {"H–O": 0.98, "H–C": 1.08, "N–C": 1.34, "C–C": 1.38, "C–O": 1.39, "C–Br": 1.89, "Cu–O": 1.9}, "neighbours": {"N1 and N2": "2 C at 1.34 Å (120 to 121° apart) and 1 Cu at 1.96 to 1.97 Å", "H1, H2, H4, H6, H7, H8, H9, H10, H11 and H12": "1 C at 1.08 to 1.11 Å", "H3": "1 O at 0.98 Å, facing 1 O at 1.82 Å (O–H···O 170°)", "H5": "1 O at 0.99 Å, facing 1 O at 1.70 Å (O–H···O 174°)", "Cu": "2 O at 1.90 Å and 2 N at 1.96 and 1.97 Å [CuO₂N₂ square, angles 84 to 98°]", "C1 and C2": "1 H at 1.08 Å, 1 N at 1.34 Å and 1 C at 1.38 Å (N–C–C 120 to 121°)", "C3 and C7": "2 H at 1.10 to 1.11 Å (105 to 106° apart), 1 O at 1.39 Å and 1 C at 1.50 Å (O–C–C 112 to 113°)", "C4 and C8": "1 N at 1.34 Å and 2 C at 1.39 to 1.50 Å", "C5 and C6": "2 C at 1.38 to 1.39 Å (120° apart) and 1 Br at 1.89 Å", "C9, C10, C11 and C12": "1 H at 1.08 to 1.09 Å and 2 C at 1.38 to 1.39 Å (C–C–C 118 to 120°)", "O1 and O2": "1 C at 1.39 Å and 1 Cu at 1.90 Å (C–O–Cu 113°)", "O3": "2 H at 0.98 and 0.99 Å (107° apart)", "Br1 and Br2": "1 C at 1.89 Å"}, "lowest_mixture_of_other_formulas": [{"formula": "NH4Br", "space_group": "P-43m", "share_of_atoms": 0.375, "formation_energy_eV_per_atom": -0.6, "structure_is_from": "the Materials Project"}, {"formula": "C", "share_of_atoms": 0.359}, {"formula": "H2O", "space_group": "R-3", "share_of_atoms": 0.188, "formation_energy_eV_per_atom": -1.067, "structure_is_from": "the Materials Project"}, {"formula": "CO2", "space_group": "Pa-3", "share_of_atoms": 0.047, "formation_energy_eV_per_atom": -1.384, "structure_is_from": "the Materials Project"}, {"formula": "Cu", "share_of_atoms": 0.031}], "energy_above_that_mixture_meV_per_atom": 309}, "structure": {"cell": {"a": 7.018, "b": 7.454, "c": 13.125, "alpha": 99.62, "beta": 103.35, "gamma": 99.46}, "sites": [["N", "2i", 0.1295, 0.043, 0.352], ["N", "2i", 0.1783, 0.962, 0.9391], ["H", "2i", 0.0441, 0.7662, 0.3586], ["H", "2i", 0.0659, 0.6893, 0.9409], ["H", "2i", 0.1193, 0.5697, 0.7529], ["H", "2i", 0.2091, 0.4889, 0.3833], ["H", "2i", 0.2116, 0.3915, 0.7639], ["H", "2i", 0.2119, 0.3769, 0.9554], ["H", "2i", 0.3759, 0.3889, 0.3205], ["H", "2i", 0.4023, 0.3963, 0.5527], ["H", "2i", 0.4003, 0.1414, 0.6524], ["H", "2i", 0.4483, 0.351, 0.939], ["H", "2i", 0.4615, 0.0348, 0.2352], ["H", "2i", 0.4934, 0.2941, 0.1407], ["Cu", "2i", 0.0432, 0.9567, 0.7899], ["C", "2i", 0.1306, 0.902, 0.4038], ["C", "2i", 0.1612, 0.8196, 0.9887], ["C", "2i", 0.2257, 0.3588, 0.3353], ["C", "2i", 0.2307, 0.2157, 0.4032], ["C", "2i", 0.2329, 0.9328, 0.5107], ["C", "2i", 0.2605, 0.8426, 0.0956], ["C", "2i", 0.2932, 0.2738, 0.9243], ["C", "2i", 0.2929, 0.1292, 0.9914], ["C", "2i", 0.3304, 0.2545, 0.5116], ["C", "2i", 0.3304, 0.1122, 0.5669], ["C", "2i", 0.3808, 0.0144, 0.1518], ["C", "2i", 0.3973, 0.1598, 0.0987], ["O", "2i", 0.0762, 0.3005, 0.2397], ["O", "2i", 0.2081, 0.1968, 0.816], ["O", "2i", 0.2273, 0.5091, 0.7386], ["Br", "2i", 0.2271, 0.6371, 0.1621], ["Br", "2i", 0.2318, 0.7337, 0.5832]], "relaxed_in": "r²SCAN+rVV10", "before_relaxation": {"source": "a measured one from the Crystallography Open Database", "space_group": "P-1", "cell": {"a": 7.189, "b": 7.544, "c": 13.219, "alpha": 99.34, "beta": 103.33, "gamma": 100.4}, "sites": [["N", "2i", 0.1276, 0.0473, 0.353], ["N", "2i", 0.1758, 0.9606, 0.9385], ["H", "2i", 0.0623, 0.7848, 0.3688], ["H", "2i", 0.0788, 0.7016, 0.9523], ["H", "2i", 0.138, 0.561, 0.75], ["H", "2i", 0.1968, 0.4732, 0.3751], ["H", "2i", 0.209, 0.413, 0.754], ["H", "2i", 0.222, 0.3632, 0.951], ["H", "2i", 0.348, 0.392, 0.3196], ["H", "2i", 0.3905, 0.3818, 0.546], ["H", "2i", 0.3951, 0.1418, 0.6393], ["H", "2i", 0.4269, 0.3337, 0.9315], ["H", "2i", 0.4514, 0.0299, 0.2218], ["H", "2i", 0.4752, 0.2751, 0.1315], ["Cu", "2i", 0.0416, 0.9557, 0.7899], ["C", "2i", 0.1311, 0.9065, 0.4053], ["C", "2i", 0.16, 0.8186, 0.9895], ["C", "2i", 0.2191, 0.3599, 0.335], ["C", "2i", 0.2257, 0.2175, 0.4038], ["C", "2i", 0.2334, 0.9389, 0.5107], ["C", "2i", 0.2603, 0.8425, 0.0946], ["C", "2i", 0.2898, 0.2701, 0.9241], ["C", "2i", 0.2909, 0.1272, 0.9907], ["C", "2i", 0.3255, 0.2585, 0.5109], ["C", "2i", 0.329, 0.1174, 0.5657], ["C", "2i", 0.3804, 0.0124, 0.1494], ["C", "2i", 0.3947, 0.1571, 0.0958], ["O", "2i", 0.0738, 0.2997, 0.2397], ["O", "2i", 0.1975, 0.196, 0.8169], ["O", "2i", 0.2243, 0.5111, 0.738], ["Br", "2i", 0.2281, 0.6394, 0.161], ["Br", "2i", 0.2364, 0.7428, 0.5833]]}}, "measured": ["Measured at 100 K: a = 7.189 Å, b = 7.544 Å, c = 13.219 Å, α = 99.34°, β = 103.33° and γ = 100.40° (Hamaguchi et al., Acta Crystallographica E, 2013; COD 2238778). The relaxed volume is 4.0% smaller. In the measured cell, the relaxed fractional coordinates put every atom but H within 0.08 Å of its measured place, and every H within 0.23 Å. A measured place of H is often rough, above all where it was found with X-rays, which hardly see H and put it too near the atom that it is bonded to."], "notes_on_the_results": {"notes": ["DFT reaches this structure both by itself and after a learned potential has taken the relaxation's first steps. No distortion of lower symmetry was looked for, except any that an order of spins or orbitals brings, so the crystal may be unstable against one.", "The lowest orders that were compared lie within 1 meV per magnetic atom of each other, so in this method the crystal would order only below about 10 K, if at all, unless other pairs of spins couple more strongly.", "The strongest bonds, judged by their lengths, form separate CuC₁₂O₂N₂H₁₀Br₂ and H₂O groups, and the shortest contact between those is H–O at 1.70 Å. Between atoms other than H it is O–O at 2.69 Å.", "The band gap is indirect, from the zone-boundary point k = (−0.5, 0.5, 0.5) to the zone-boundary point k = (0.5, 0, 0). The least direct gap lies at the zone-boundary point k = (0, 0.5, −0.5). Here k is in the reciprocal axes of the conventional cell."]}, "run_times": {"relaxation_and_ground_state": ["The learned potential PET-MAD, first guess at the structure, which DFT may not use (64 atoms): 47 s on 4 vCPUs (AMD EPYC).", "r²SCAN+rVV10 single point, 25 runs: from 9 s (64 atoms, 12 k-points, spin-polarised, light settings) to 68 s (128 atoms, 9 k-points, spin-polarised, light settings) on 16 vCPUs, summing to 12 min.", "r²SCAN+rVV10 relaxation, 5 runs (64 atoms, spin-polarised): from 39 s (18 k-points, 2 steps) to 3.6 min (72 k-points, 2 steps) on 16 vCPUs (Intel Xeon), summing to 8.1 min.", "r²SCAN+rVV10 single point with band energies, 2 runs (64 atoms, 72 k-points, spin-polarised): 4.2 min (bands at 89 k-points) and 5.5 min (bands at 111 k-points) on 16 vCPUs (Intel Xeon).", "Together these used 8.0 vCPU-hours."]}}